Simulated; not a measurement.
{"formula": "Rb2Cu2Mo3O12", "space_group": "C2/c", "property": "magnetic ground state among collinear orders", "method": {"name": "r²SCAN+U (U = 3 eV on Cu and 2.7 eV on Mo)", "program": "dft", "known_error": "It can choose the wrong order, or give one to a crystal that really has none, and on three antiferromagnets of divalent Cu in our tests, r²SCAN with a U made the strongest coupling 1.3 to 1.9 times the measured one. Its competing phases and elements may have used any of our builds. Put on one zero, their energies agreed within 0.13 meV per atom in nine of ten, but about one magnetic run in fifty ended in another state."}, "notes": ["The moments are spins alone, and a site's is that within a sphere whose radius is about 0.4 of its atom's shortest bond.", "A label such as Cu1 counts that element's sites, in the structure's order.", "In our tests on ten oxides and oxychlorides of divalent Cu, the gap in r²SCAN with a U missed measured ones by 0.4 eV on average, and was from 1.0 too narrow to 0.4 too wide."], "caution": "Some of these results are doubtful; see the notes after them.", "structure": {"cell": {"a": 28.11, "b": 5.094, "c": 19.339, "beta": 107.32}, "sites": [["Rb", "4c", 0.25, 0.25, 0], ["Rb", "4e", 0, 0.2109, 0.25], ["Rb", "8f", 0.1832, 0.3086, 0.2779], ["Cu", "8f", 0.0764, 0.2323, 0.4542], ["Cu", "8f", 0.0984, 0.2679, 0.0483], ["Mo", "8f", 0.0157, 0.2349, 0.5741], ["Mo", "8f", 0.1128, 0.268, 0.8669], ["Mo", "8f", 0.1816, 0.2493, 0.6119], ["O", "8f", 0.0055, 0.4536, 0.8745], ["O", "8f", 0.0414, 0.0625, 0.984], ["O", "8f", 0.0533, 0.4305, 0.5283], ["O", "8f", 0.052, 0.0132, 0.6332], ["O", "8f", 0.0817, 0.0388, 0.3717], ["O", "8f", 0.084, 0.4298, 0.787], ["O", "8f", 0.1166, 0.4713, 0.9458], ["O", "8f", 0.1393, 0.0311, 0.5486], ["O", "8f", 0.1504, 0.4479, 0.1193], ["O", "8f", 0.1734, 0.2037, 0.8659], ["O", "8f", 0.2043, 0.1211, 0.6987], ["O", "8f", 0.2329, 0.3017, 0.5811]], "relaxed_in": "r²SCAN+U (U = 3 eV on Cu and 2.7 eV on Mo)", "starting_structure": "a calculated one from the Materials Project"}, "values": {"magnetic_order": "antiferromagnetic", "kind_of_order_is_decided_in_this_method": false, "net_moment_μB_per_formula_unit": 0.0, "site_moments_μB": {"Cu1": [0.72, -0.72], "Cu2": [0.72, -0.72], "O2": [0.1, -0.1], "O3": [0.09, -0.09], "O5": [0.05, -0.05], "O7": [0.06, -0.06], "O8": [0.06, -0.06], "O9": [0.05, -0.05]}, "list_of_orders": [{"order": "the ground state's order (spins opposed in none of the Cu1–Cu2 pairs at 3.08 Å, all at 4.90 Å, all of the Cu1–Cu1 pairs at 7.79 Å and all of the Cu2–Cu2 pairs at 9.25 Å)", "energy_meV_per_magnetic_atom": -0.7}, {"order": "spins opposed in none of the Cu1–Cu2 pairs at 3.08 Å, all at 4.90 Å, none of the Cu1–Cu1 pairs at 7.79 Å and all of the Cu2–Cu2 pairs at 9.25 Å", "energy_meV_per_magnetic_atom": -0.7}, {"order": "spins opposed in none of the Cu1–Cu2 pairs at 3.08 Å, all at 4.90 Å, all of the Cu1–Cu1 pairs at 7.79 Å and none of the Cu2–Cu2 pairs at 9.25 Å", "energy_meV_per_magnetic_atom": -0.7}, {"order": "parallel spins", "energy_meV_per_magnetic_atom": 0}, {"order": "spins opposed in all of the Cu1–Cu2 pairs at 3.08 Å, none at 4.90 Å, all of the Cu1–Cu1 pairs at 7.79 Å and all of the Cu2–Cu2 pairs at 9.25 Å", "energy_meV_per_magnetic_atom": 1.6}]}, "ground_state": {"method": "r²SCAN+U", "program": "dft", "energy_above_hull_meV_per_atom": 13}, "notes_on_the_results": {"notes": ["By their coarse meshes of k-points, the list's energies can be several meV off.", "The magnetic order is undecided, since the lowest states are too close to rank with confidence. One of them has a net moment of 1.0 μB per formula unit, and the values are for another. Spins are parallel out to 3.08 Å, and opposed in all of the Cu1–Cu2 pairs at 4.90 Å and in none of the Cu1–Cu1 pairs at 5.09 Å. The spins form alternating (100) layers, 4.7 to 8.7 Å apart.", "This is the lowest state found from 48 collinear starts. The list's distances and energies, per Cu, are from rougher runs with fewer k-points, on the structure relaxed from parallel spins. With the full k-points, and relaxed only where that promised a gain, this state lies 0.7 meV per Cu below parallel spins. Relaxing this order promised next to no gain, so its structure is the one to which the parallel start relaxed. The gap depends on the order: in r²SCAN+U and on the same k-points, another state, with a net moment of 1.0 μB per formula unit, has a gap that is 0.10 eV narrower. The list leaves out further states, from −0.7 up.", "The electrons with a U may settle in several states, and this is the lowest that a search found in this cell."]}}